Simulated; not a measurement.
{"formula": "Co3Pd3Pt2", "space_group": "Cmmm", "property": "magnetic moments under pressure", "method": {"name": "r²SCAN, from cells of slightly less and more volume with the shape and atoms relaxed, at 0 K", "program": "dft", "known_error": "In our tests of r²SCAN on three strongly magnetic metals, the net moment's fall with pressure was within 12% of the measured one in two of them, but three times too small in YFe₂, and in 29 crystals whose d ln m/d ln V was 1 or more, another meta-GGA found no magnetic order in half, and typically differed by a factor of two in the rest."}, "notes": ["The values leave out spin–orbit coupling.", "The remaining notes are on the crystal's structure and ground state.", "r²SCAN puts the magnetic metals Cr, Fe and Co too low in energy beside many of their compounds, so one that has been made can seem unstable, most of all where that element is among its competing phases.", "r²SCAN can give a metal moments that are too large, or that the real one lacks, and can choose the wrong order."], "values": {"log_moment_slope_with_log_volume": 0.21, "hydrostatic_bulk_modulus_GPa": 200}, "structure": {"cell": {"a": 7.608, "b": 7.812, "c": 3.717}, "sites": [["Co", "2a", 0, 0, 0], ["Co", "4j", 0, 0.2468, 0.5], ["Pd", "2b", 0.5, 0, 0], ["Pd", "4h", 0.2384, 0, 0.5], ["Pt", "4e", 0.25, 0.25, 0]], "relaxed_in": "r²SCAN", "starting_structure": "a calculated one from the Open Quantum Materials Database"}, "ground_state": {"method": "r²SCAN", "program": "dft", "energy_above_hull_meV_per_atom": 33, "magnetic_order": "ferromagnetic"}, "notes_on_the_results": {"notes": ["With 2% less and more volume (steps of 0.02 in ln V), and the shape and atoms relaxed, in the same magnetic order, the pressure changes by +4.23 and −3.78 GPa, which is a bulk modulus of 200 GPa. Each 1% of volume changes a by 0.32%, b by 0.38% and c by 0.30%.", "The integral of the spin density's size, which is 1.11 μB per atom, changes by −0.48% when squeezed and by +0.37% when stretched, so d ln m/d ln V is 0.21. The net moment changes by −0.041 and +0.034 μB per formula unit."]}, "run_times": {"this_property": ["r²SCAN relaxation in a fixed cell, 6 runs (8 atoms, 800 k-points, spin-polarised): from 22 s (1 step) to 55 s (4 steps) on 16 vCPUs (Intel Xeon), summing to 3.5 min."]}}